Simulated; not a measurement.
{"formula": "SrAl4", "space_group": "I4/mmm", "property": "phonon-limited electrical resistivity", "method": {"name": "Harmonic phonons and their coupling to the electrons by linear response in r²SCAN, without spin–orbit coupling, and then the Boltzmann equation, whose result our own script scales to the converged plasma energy", "program": "dft", "known_error": "In our tests it gave 0.35 to 1.6 times the measured resistivities of 37 compounds, and typically 0.85 times."}, "notes": ["The mesh of phonons stands for a supercell 13 Å wide. The electrons' smearing of 0.4 eV, with which the phonons were calculated, can hide a weak charge-density wave. For the sums over the Fermi surface, the phonons and their coupling were interpolated onto a much denser mesh.", "The resistivity that is given without an axis is the inverse of the conductivity's mean over directions, the mean free path is a mean too, and the plasma energy a root mean square.", "In our tests on 20 superconductors, λ in r²SCAN was typically 1.5 times the value inferred from experiment."], "values": {"resistivity_300K_microohm_cm": 22, "resistivity_by_axis_300K_microohm_cm": {"a": 16, "c": 62}, "resistivity_rise_300K_percent_per_K": 0.37, "resistivity_77K_microohm_cm": 3.6, "resistivity_of_8nm_wire_along_best_of_three_axes_300K_microohm_cm": 36, "current_weighted_mean_free_path_300K_nm": 11, "drude_lifetime_300K_fs": 12, "electronic_thermal_conductivity_by_wiedemann_franz_300K_W_per_m_K": 34, "plasma_energy_eV": 4.4, "plasma_energy_by_axis_eV": {"a": 5.1, "c": 2.4}, "root_mean_square_fermi_speed_1e6_m_per_s": 0.83, "states_of_both_spins_at_fermi_level_per_eV_per_atom": 0.24, "electron_phonon_coupling_lambda": 0.35, "transport_electron_phonon_coupling": 0.38, "phonon_energy_below_which_half_of_the_transport_coupling_lies_meV": 14, "phonon_energy_below_which_half_of_the_resistivity_at_77K_lies_meV": 12}, "structure": {"cell": {"a": 4.455, "c": 11.208}, "sites": [["Sr", "2a", 0, 0, 0], ["Al", "4d", 0, 0.5, 0.25], ["Al", "4e", 0, 0, 0.3833]], "relaxed_in": "r²SCAN", "starting_structure": "a calculated one from the Materials Project"}, "ground_state": {"method": "r²SCAN", "program": "dft", "energy_above_hull_meV_per_atom": 0, "magnetic_order": "none"}, "notes_on_the_results": {"notes": ["In μΩ cm, the resistivity is 1207 times the transport coupling, λ_tr, over the square of the plasma energy in eV, times 0.95 for how fully 300 K excites the phonons, and times 0.97 for the rest: the current favours the states that scatter least, and the bands change within kT of the Fermi level. The rise with temperature and the value at 77 K are by Ziman's formula, which at 77 K lay 10 to 80% above the full Boltzmann equation in our tests.", "The wire is a square one along a, the best of three directions at right angles, whose walls scatter every electron diffusely. Wires in other directions may differ: in our two tests on cubic metals, they gave up to 7% more in NiAl, and about twice as much in ReO₃.", "The mean free path isn't scaled to the converged plasma energy, and its convergence with the mesh for the Fermi surface wasn't checked. With an eighth of the points on the mesh for the Fermi surface, the resistivity comes out 3% lower, and changes by up to 6% along single directions, and the wire's differs by 17%. That is usually mostly the coarser mesh's own error, and no error bar. The full mesh's density of states is within 3% of the converged one. The phonons' own mesh wasn't refined. At q = (0.5, 0, 0.5) in the reciprocal axes of the cell that is given, where a distortion would double the primitive cell, the phonons are merely interpolated, so an instability there could be missed."]}, "run_times": {"this_property": ["r²SCAN single point, 2 runs (5 atoms): 5 s (75 k-points) and 8 s (864 k-points) on 4 vCPUs (AMD EPYC).", "r²SCAN relaxation (5 atoms, 400 k-points, 2 steps): 8 s on 4 vCPUs (AMD EPYC).", "r²SCAN DFPT electron–phonon coupling with its ground state, Boltzmann resistivity and Eliashberg equations (5 atoms, 432 k-points, 16-point q-mesh, 8,192-point fine k- and q-mesh): 27 min on 16 vCPUs (AMD EPYC).", "Together these used 7.1 vCPU-hours."]}}